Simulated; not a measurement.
{"formula": "NbO2", "space_group": "I4_1/a", "property": "sound speeds, the Debye temperature, and rough estimates of the thermal conductivity", "method": {"name": "Christoffel's equation for sound, starting from the crystal as relaxed in rVV10", "program": "VASP 6.6.1", "in_general": "The elastic constants, from strained cells in the ground state's own method, give the speeds and the Debye temperature. Cahill's model gives the conductivity of a glass, and Slack's formula a rough one for the crystal, with no scattering calculated and the anharmonicity guessed from Poisson's ratio. In our test on 51 measured crystals, with r²SCAN's elastic constants, Slack's was typically off by a factor of 2.6, either way. The ground state's own program gives the stresses. Our own scripts fit the elastic constants to them, and apply the published formulas."}, "caution": "Some of these results are doubtful; see the notes after them.", "structure": {"origin_choice": 2, "cell": {"a": 13.83, "c": 6.095}, "sites": [["Nb", "16f", 0.114, 0.124, 0.4747], ["Nb", "16f", 0.1251, 0.3837, 0.2215], ["O", "16f", 0.0129, 0.3739, -0.0131], ["O", "16f", 0.0265, 0.3759, 0.5046], ["O", "16f", 0.1249, 0.0237, 0.7482], ["O", "16f", 0.1252, 0.0129, 0.258]], "relaxed_in": "rVV10", "starting_structure": "a measured one from the Crystallography Open Database"}, "values": {"longitudinal_sound_speed_of_a_polycrystal_in_km/s": null, "shear_sound_speed_of_a_polycrystal_in_km/s": null, "Debye_mean_of_the_sound_speeds_in_km/s": null, "highest_sound_speed_in_any_direction_in_km/s": null, "lowest_sound_speed_in_any_direction_in_km/s": null, "acoustic_impedance_of_a_polycrystal_in_MRayl": null, "Debye_temperature_from_the_elastic_constants_in_K": null, "least_lattice_thermal_conductivity_at_300_K_by_Cahill's_model_in_W/(m_K)": null, "lattice_thermal_conductivity_at_300_K_by_Slack's_formula_in_W/(m_K)": null}, "notes_on_the_results": {"notes": ["Sound, from the elastic constants by VASP's rVV10: not settled, since a strained cell's calculation failed."]}, "run_times": {"this_calculation": ["The learned potential PET-OMat, finite-difference Hessian to precondition DFT's relaxation, 3 runs (48 atoms): 23 to 35 s each on 4 vCPUs (AMD EPYC), summing to 82 s.", "VASP, rVV10 relaxation in a fixed cell for the elastic constants, 2 runs (48 atoms, 8×8×8 k-mesh, 6 steps): 9.5 to 9.8 h each on 32 vCPUs (AMD EPYC).", "VASP, rVV10 relaxation in a fixed cell for the elastic constants, unfinished (48 atoms, 8×8×8 k-mesh): 10 h on 32 vCPUs (AMD EPYC).", "Together these used 938 vCPU-hours."]}}